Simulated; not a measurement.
{"formula": "K2S2O6", "space_group": "P321", "property": "Bader charges", "method": {"name": "r²SCAN, with Bader's analysis of the density", "program": "our DFT code", "known_error": "In our tests on over 100 crystals, our DFT code's and VASP's mean charges of an element differed by 0.01 e in the median, and by about 0.3 e at most, in perchlorates, where our DFT code's match a calculation with all the electrons."}, "notes": ["A Bader charge is not an oxidation state: in a salt it's usually smaller, and in an alloy it also counts how the atoms share the space.", "Our own script averages the atoms' charges, and gives any maximum of the density on a bond between two like atoms of a non-metal or metalloid to those atoms.", "The remaining notes are on the crystal's structure and ground state.", "The gap in r²SCAN is typically 20 to 30% too narrow, by our tests."], "caution": "The crystal's structure or ground state is in some doubt; see the notes after the results.", "values": {"mean_charges_e": {"K": 0.91, "S": 3.29, "O": -1.4}, "mean_basin_volumes_Å3": {"K": 20.1, "S": 5.7, "O": 18.6}}, "structure": {"cell": {"a": 9.763, "c": 6.31}, "sites": [["K", "3e", 0.2903, 0, 0], ["K", "3f", 0.616, 0, 0.5], ["S", "2c", 0, 0, 0.3263], ["S", "2d", "1/3", "2/3", 0.1057], ["S", "2d", "1/3", "2/3", 0.7623], ["O", "6g", 0.0259, 0.8703, 0.2658], ["O", "6g", 0.1672, 0.6011, 0.1615], ["O", "6g", 0.3015, 0.7928, 0.7018]], "relaxed_in": "r²SCAN", "starting_structure": "a calculated one from the Materials Project"}, "ground_state": {"method": "r²SCAN", "program": "our DFT code", "energy_above_hull_meV_per_atom": 27, "magnetic_order": "none"}, "notes_on_the_results": {"notes": ["The basins leave out 6% of the cell, where the density is under 0.001 electrons per bohr³.", "The remaining notes are on the crystal's structure and ground state.", "The crystal's relaxation moved far from the starting structure."]}, "run_times": {"this_property": ["Our DFT code, r²SCAN single point with Bader charges (30 atoms, 72 k-points): 46 s on 4 vCPUs (AMD EPYC)."]}}